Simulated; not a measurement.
{"film": "amorphous Ga–Zn oxide (Ga:Zn = 1:2)", "defect": "one added H", "method": "Plane-wave PAW DFT in VASP 6.6.1, with the potentials In_d, Ga_d_GW, Zn, O and H, at 450 eV, in a periodic amorphous cell of about 72 metal atoms, made self-consistent at the one k-point (¼, ¼, ¼). Each run begins with a rough one in PBEsol, which in a charged cell gives a BRMIX warning, as it starts from neutral atoms. Every run is a single point at a structure that r²SCAN relaxed in our DFT code, in a cell that a learned potential had quenched. A defect's structure is a minimum from a search about one site. It needn't be the lowest there, nor its charge the stable one. The cell has one defect for about 100 O, and a uniform background cancels any charge. Its O are matched to the perfect film's by the least movement, which also names any vacant site, and a distance from the defect is from the nearest of that site and its H. r²SCAN and LAK are meta-GGAs, and HSE06 is a screened hybrid. A shift is a core electron's binding energy, as XPS sees it, less its element's mean in the perfect cell. An initial-state shift has no hole, and is that of the depth of r²SCAN's 1s level, for the metals too. A shift with the hole comes from the cost in total energy of taking an electron from one atom's O 1s, In 3d, Ga 2p or Zn 2p shell and out of the cell, while the valence electrons relax, without spin, and the atoms and the other core electrons are held. That cost less the 1s level's depth is set against its mean over eight O, or two atoms of that metal, drawn at random from the perfect cell, and the difference is added to the initial-state shift. A defect's cell is aligned with the perfect one on the levels of the half of the atoms that lie furthest from the defect. The atoms described are any hydroxyl's O, the nearest metal to any H on metal and, where electrons are trapped, the nearby metal or pair of metals whose spheres gain most s electrons in r²SCAN. Beside an H, those must also match the metals that hold the electrons in our DFT code. If that leaves no O or no metal, the most changed one is added, which is that within 4 Å whose 1s level the defect moves most, up or down. In, Ga and Zn count as bonded to O within 2.65, 2.35 and 2.5 Å, and to H within 2.45, 2.2 and 2.25, and H to O within 1.3.", "film's_making": "The film is modelled by 7 cubic, periodic and stoichiometric cells of 156 atoms, with no surface and no hydrogen of their own. A learned potential cooled each from a melt, at 30 K/ps from 1,900 to 700 K, at no pressure. Most compositions were cooled more slowly, but those like this one then tend to crystallise. 1 more of this film's cells was dropped for beginning to crystallise. r²SCAN relaxed the cells to zero pressure, though a cube keeps a shear stress of about 1 GPa, and aged them: it put a vacancy (neutral, and +2) or a proton at each O, or a hydride beside each metal atom, relaxed, undid that and relaxed again, and kept any form that was over 0.04 eV lower with no O–O or metal–metal bond. A wider search can still find lower ones. A sputtered or ALD film isn't made so, and its structure may differ.", "known_errors": "An initial-state shift can have the wrong sign beside a defect: in our first 450 or so defects, r²SCAN's hole added 0.4 to 1.0 eV at a hydroxyl, and took 0.3 to 1.0 eV from a metal with trapped electrons, 0.2 ± 0.1 from a hydride's metal and 0.1 ± 0.2 from an O beside a vacancy. Beside a charged defect that was alone, with no free carriers, the shifts would be roughly 0.2 eV higher for each positive charge and lower for each negative one, which can be 100% of them, and that isn't added. The few drawn atoms leave the zero of the shifts with a hole unsure by about 0.04 eV, or 8% of a shift of 0.5 eV. In five defects' cells, a cutoff of 600 eV or four k-points moved r²SCAN's shifts by at most 0.01 eV, or 2% of their mean size. Between gases, such shifts were within about 5% of those of PySCF with all electrons, though each metal had only two or three gases. No larger cell was tried, and no second code has repeated a film.", "lab_check": "Against hydroxyls' measured O 1s shifts in eight crystalline hydroxides and oxyhydroxides, r²SCAN's were 14% (0.16 eV) off on average, mostly too small, which passes our bar of 25%. LAK's and HSE06's were 12% off. In amorphous InGaZnO₄, ZnGa₂O₄ and ZnAl₂O₄, seven separations of O 1s from a metal's line, less the same in that metal's own oxide, were 92% (0.23 eV) off in r²SCAN, which misses that bar, though the sources themselves scatter by 0.1 to 0.3 eV. The shifts of metal–metal bonds in GaSe and InSe had the right sign and were 33% too small, but are too few for a test. No shift at a vacancy or a hydride was checked.", "series": "XPS shifts: added H atoms in amorphous Ga–Zn oxide (Ga:Zn = 1:2)", "cell": {"name": "cell 7, site 107", "atoms_with_no_defect": "Ga24 Zn48 O84", "side_Å": 12.62, "film's_density_g/cm³": 5.14}, "charge": "−1", "hydrogen_is": "a hydroxyl", "atoms_within_4_Å_of_the_defect_or_described_below,_by_their_numbers_in_this_cell,_xyz_in_Å": "H 156: 0.00 0.00 0.00; O 93: 0.64 -0.50 0.54; O 133: -1.88 0.75 -0.38; Zn 35: 1.51 -1.68 -0.86; Zn 57: 0.00 -0.29 2.43; O 135: 0.26 -1.29 -2.33; Zn 58: -1.47 2.13 0.81; O 121: 0.62 1.65 -2.19; Zn 36: -2.83 -0.59 0.58; O 138: -0.40 1.82 2.36; O 107: -1.89 -1.11 2.33; O 81: -2.40 -1.99 -0.73; Ga 23: -1.52 -1.78 -2.33; Ga 12: 0.72 0.22 -3.32; O 126: 2.57 1.53 1.89; Zn 48: -2.90 1.00 -1.98; O 108: 1.58 -3.36 0.17; O 130: 0.94 -2.13 2.94; Ga 1: 1.22 2.71 2.31; Zn 53: -0.73 2.99 -2.21; Zn 68: 2.45 -2.53 1.63; Zn 65: 3.20 -0.26 2.25; O 139: 3.31 -1.35 -1.68; Zn 40: 4.63 -1.61 0.77", "about_this_form": ["Its H is bonded as at charge +1, and metals nearby trap the two further electrons. Except in Ga-rich films with no In, such forms nearly always lie over their site's form at +1 in HSE06, even with the Fermi level at the conduction edge.", "The film doesn't go back once this defect is undone, so its changes include a lasting rearrangement."], "atoms": [{"line": "O 1s of atom 93", "is": "a hydroxyl's O", "neighbours_(and_how_many_O_each_metal_has)": "Zn at 2.00 Å (5 O), Zn at 2.03 Å (4 O); H at 0.974 Å", "from_the_defect_Å": 0.97, "in_the_perfect_film": "Zn at 1.92 Å (4 O), Zn at 1.94 Å (4 O), Zn at 1.95 Å (4 O), Zn at 2.11 Å (4 O)", "moved_from_there_Å": 2.47, "initial-state_shift_in_r²SCAN_eV": -0.41, "of_which_the_change_from_the_perfect_film_eV": -0.1, "shift_with_the_hole_eV": {"r²SCAN": 0.25, "LAK": 0.41, "HSE06": 0.21}}, {"line": "Zn 2p of atom 68", "is": "a metal with a share of the trapped electrons", "neighbours": "O at 1.89, 2.03 and 2.28 Å; nearest metal Zn at 2.47 Å", "from_the_defect_Å": 3.88, "in_the_perfect_film": "O at 1.87, 1.95, 2.03 and 2.07 Å; nearest metal Ga at 2.77 Å", "moved_from_there_Å": 0.5, "s_electrons_gained_in_r²SCAN": 0.09, "initial-state_shift_in_r²SCAN_eV": 0.78, "of_which_the_change_from_the_perfect_film_eV": 0.49, "shift_with_the_hole_eV": {"r²SCAN": 0.09, "LAK": 0.02, "HSE06": 0.02}}, {"line": "Zn 2p of atom 40", "is": "a metal with a share of the trapped electrons", "neighbours": "O at 1.94, 2.08 and 2.15 Å; nearest metal Zn at 2.46 Å", "from_the_defect_Å": 4.96, "in_the_perfect_film": "O at 1.91, 1.94, 2.01 and 2.12 Å; nearest metal Zn at 2.75 Å", "moved_from_there_Å": 0.32, "s_electrons_gained_in_r²SCAN": 0.07, "initial-state_shift_in_r²SCAN_eV": 0.7, "of_which_the_change_from_the_perfect_film_eV": 0.67, "shift_with_the_hole_eV": {"r²SCAN": 0.1, "LAK": 0.06, "HSE06": 0.05}}], "other_atoms_within_4_Å": {"columns": "the atom (and its neighbours), its distance from the defect in Å, its initial-state shift in r²SCAN, and the change in that from the perfect film, in eV", "rows": ["O 133 (Zn3) 2.06 -0.60 0.28", "Zn 35 (4 O) 2.42 -0.30 -0.23", "Zn 57 (5 O, was 4 O) 2.45 -0.06 -0.35", "O 135 (Ga2Zn) 2.67 -0.10 -0.13", "Zn 58 (4 O) 2.71 0.16 0.26", "O 121 (GaZn2) 2.81 -0.39 0.05", "Zn 36 (4 O) 2.95 0.08 0.04", "O 138 (GaZn3, was GaZn2) 3.01 0.53 0.27", "O 107 (GaZn3) 3.20 0.06 -0.26", "O 81 (Ga2Zn) 3.20 0.09 0.11", "Ga 23 (4 O) 3.30 -0.05 -0.05", "Ga 12 (4 O) 3.40 -0.40 -0.04", "O 126 (Ga2Zn) 3.54 0.11 0.15", "Zn 48 (4 O) 3.65 -0.10 0.12", "O 108 (GaZn2) 3.72 -0.40 -0.20", "O 130 (GaZn3) 3.75 0.09 -0.50", "Ga 1 (4 O) 3.76 0.21 0.22", "Zn 53 (4 O) 3.79 0.37 0.03", "Zn 65 (3 O, was 4 O) 3.92 0.70 0.68", "O 139 (GaZn2) 3.94 -0.31 0.16"]}, "initial-state_shifts_in_r²SCAN_of_the_cell's_83_O_other_than_a_hydroxyl's": {"mean_change_from_the_perfect_film_of_the_10_within_4_Å_eV": -0.01, "greatest_eV": {"here": 0.77, "at_the_same_sites_in_the_perfect_film": 1.23}, "number_over_+0.8_eV": {"here": 0, "at_the_same_sites_in_the_perfect_film": 1}}, "rough_addition_to_the_shifts_beside_the_defect_if_it_were_alone,_with_no_background_or_free_carriers,_as_a_point_charge_in_the_film's_calculated_static_permittivity_eV": -0.26, "mean_seconds_for_one_hole_on_16_vCPUs,_with_the_last_two_starting_from_r²SCAN's_orbitals": {"the start in PBEsol": 250, "r²SCAN": 290, "LAK": 278, "HSE06": 2426}, "run_times": ["r²SCAN ground state, with core levels and field gradients, in VASP, 2 runs (156 to 157 atoms): 470 to 625 s each on 16 vCPUs (AMD EPYC).", "single points with a core hole in r²SCAN, then LAK, then HSE06, in VASP, 3 runs (157 atoms): 3,047 to 3,544 s each on 16 vCPUs (AMD EPYC, Intel Xeon).", "LAK ground state, with core levels and field gradients, in VASP (157 atoms): 594 s on 16 vCPUs (AMD EPYC).", "HSE06 ground state, with core levels and field gradients, in VASP (157 atoms): 2,182 s on 16 vCPUs (AMD EPYC)."]}